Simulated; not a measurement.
{"formula": "Cu2CrTi3(PO4)6", "space_group": "P1", "property": "electric field gradients and quadrupole couplings", "method": {"name": "r²SCAN+U (U = 3 eV on Cu, 1 eV on Cr and 1.4 eV on Ti)", "program": "dft", "known_error": "In our tests on 74 crystals, none a known magnet or with a U, 83 quadrupole couplings lay typically 10% from the measured ones, but small ones can be far off, and in four salts with nearly degenerate d orbitals Fe's Mössbauer splittings were mostly 1.6 to 3 times too large."}, "notes": ["The gradients are for atoms at rest. Vzz is the tensor's principal value of largest size. A coupling is the size of eQVzz/h, for the isotope's tabulated quadrupole moment Q (Stone, IAEA, INDC(NDS)-0833, 2021). A site's number counts its element's sites in the structure's order.", "The gradients are those of the magnetic state, whose order, uneven filling of the orbitals or slight distortion can give a site a gradient or an asymmetry that the structure's symmetry forbids. Where it makes a site's atoms differ, the largest is given. An NQR line leaves out the hyperfine field of that order, which would split it.", "The remaining notes are on the crystal's structure and ground state.", "r²SCAN+U can choose the wrong magnetic order, or give one to a crystal that really has none.", "With a U, an order of the d orbitals can distort a crystal far more than it really does."], "caution": "Some of these results are doubtful; see the notes after them.", "values": {"sites": {"Cu1": {"Vzz_1e21_V_per_m2": 15.3, "asymmetry": 0.45, "Vzz_axis": "towards a neighbouring O", "isotope": "63Cu", "quadrupole_coupling_size_MHz": 81.3, "highest_NQR_line_MHz": 42.0}, "Cu2": {"Vzz_1e21_V_per_m2": 9.58, "asymmetry": 0.59, "Vzz_axis": "at 15° to its shortest bond (to O)", "isotope": "63Cu", "quadrupole_coupling_size_MHz": 50.9, "highest_NQR_line_MHz": 26.9}, "Cr": {"Vzz_1e21_V_per_m2": 0.88, "asymmetry": 0.65, "isotope": "53Cr", "quadrupole_coupling_size_MHz": 3.19, "highest_NQR_line_MHz": 1.71}, "Ti1": {"Vzz_1e21_V_per_m2": -1.12, "asymmetry": 0.99, "isotope": "49Ti", "quadrupole_coupling_size_MHz": 6.7, "highest_NQR_line_MHz": 1.29}, "Ti2": {"Vzz_1e21_V_per_m2": 1.39, "asymmetry": 0.53, "isotope": "49Ti", "quadrupole_coupling_size_MHz": 8.32, "highest_NQR_line_MHz": 1.73}, "Ti3": {"Vzz_1e21_V_per_m2": 1.4, "asymmetry": 0.6, "isotope": "49Ti", "quadrupole_coupling_size_MHz": 8.35, "highest_NQR_line_MHz": 1.72}, "P1": {"Vzz_1e21_V_per_m2": 1.35, "asymmetry": 0.23}, "P2": {"Vzz_1e21_V_per_m2": 1.47, "asymmetry": 0.62}, "P3": {"Vzz_1e21_V_per_m2": 1.56, "asymmetry": 0.98}, "P4": {"Vzz_1e21_V_per_m2": -1.79, "asymmetry": 0.36}, "P5": {"Vzz_1e21_V_per_m2": -1.87, "asymmetry": 0.4}, "P6": {"Vzz_1e21_V_per_m2": -1.84, "asymmetry": 0.58}, "O1": {"Vzz_1e21_V_per_m2": 9.75, "asymmetry": 0.09, "isotope": "17O", "quadrupole_coupling_size_MHz": 6.04, "highest_NQR_line_MHz": 1.81}, "O2": {"Vzz_1e21_V_per_m2": 9.7, "asymmetry": 0.09, "isotope": "17O", "quadrupole_coupling_size_MHz": 6.0, "highest_NQR_line_MHz": 1.8}, "O3": {"Vzz_1e21_V_per_m2": 9.63, "asymmetry": 0.08, "isotope": "17O", "quadrupole_coupling_size_MHz": 5.96, "highest_NQR_line_MHz": 1.79}, "O4": {"Vzz_1e21_V_per_m2": 9.72, "asymmetry": 0.87, "isotope": "17O", "quadrupole_coupling_size_MHz": 6.02, "highest_NQR_line_MHz": 1.63}, "O5": {"Vzz_1e21_V_per_m2": 9.69, "asymmetry": 0.74, "isotope": "17O", "quadrupole_coupling_size_MHz": 6.0, "highest_NQR_line_MHz": 1.66}, "O6": {"Vzz_1e21_V_per_m2": 9.67, "asymmetry": 0.66, "isotope": "17O", "quadrupole_coupling_size_MHz": 5.99, "highest_NQR_line_MHz": 1.68}, "O7": {"Vzz_1e21_V_per_m2": 9.43, "asymmetry": 0.52, "isotope": "17O", "quadrupole_coupling_size_MHz": 5.83, "highest_NQR_line_MHz": 1.67}, "O8": {"Vzz_1e21_V_per_m2": 9.35, "asymmetry": 0.58, "isotope": "17O", "quadrupole_coupling_size_MHz": 5.79, "highest_NQR_line_MHz": 1.64}, "O9": {"Vzz_1e21_V_per_m2": 9.44, "asymmetry": 0.73, "isotope": "17O", "quadrupole_coupling_size_MHz": 5.84, "highest_NQR_line_MHz": 1.61}, "O10": {"Vzz_1e21_V_per_m2": 9.79, "asymmetry": 0.05, "isotope": "17O", "quadrupole_coupling_size_MHz": 6.06, "highest_NQR_line_MHz": 1.82}, "O11": {"Vzz_1e21_V_per_m2": 9.86, "asymmetry": 0.11, "isotope": "17O", "quadrupole_coupling_size_MHz": 6.11, "highest_NQR_line_MHz": 1.83}, "O12": {"Vzz_1e21_V_per_m2": 9.85, "asymmetry": 0.12, "isotope": "17O", "quadrupole_coupling_size_MHz": 6.1, "highest_NQR_line_MHz": 1.82}, "O13": {"Vzz_1e21_V_per_m2": 10.5, "asymmetry": 0.16, "isotope": "17O", "quadrupole_coupling_size_MHz": 6.51, "highest_NQR_line_MHz": 1.94}, "O14": {"Vzz_1e21_V_per_m2": 10.6, "asymmetry": 0.13, "isotope": "17O", "quadrupole_coupling_size_MHz": 6.55, "highest_NQR_line_MHz": 1.96}, "O15": {"Vzz_1e21_V_per_m2": 10.6, "asymmetry": 0.14, "isotope": "17O", "quadrupole_coupling_size_MHz": 6.56, "highest_NQR_line_MHz": 1.96}, "O16": {"Vzz_1e21_V_per_m2": 9.5, "asymmetry": 0.7, "isotope": "17O", "quadrupole_coupling_size_MHz": 5.88, "highest_NQR_line_MHz": 1.63}, "O17": {"Vzz_1e21_V_per_m2": 9.46, "asymmetry": 0.54, "isotope": "17O", "quadrupole_coupling_size_MHz": 5.85, "highest_NQR_line_MHz": 1.67}, "O18": {"Vzz_1e21_V_per_m2": 9.46, "asymmetry": 0.42, "isotope": "17O", "quadrupole_coupling_size_MHz": 5.86, "highest_NQR_line_MHz": 1.7}, "O19": {"Vzz_1e21_V_per_m2": 9.46, "asymmetry": 0.51, "isotope": "17O", "quadrupole_coupling_size_MHz": 5.85, "highest_NQR_line_MHz": 1.68}, "O20": {"Vzz_1e21_V_per_m2": 9.44, "asymmetry": 0.57, "isotope": "17O", "quadrupole_coupling_size_MHz": 5.84, "highest_NQR_line_MHz": 1.66}, "O21": {"Vzz_1e21_V_per_m2": 9.59, "asymmetry": 0.78, "isotope": "17O", "quadrupole_coupling_size_MHz": 5.93, "highest_NQR_line_MHz": 1.63}, "O22": {"Vzz_1e21_V_per_m2": 9.61, "asymmetry": 0.04, "isotope": "17O", "quadrupole_coupling_size_MHz": 5.95, "highest_NQR_line_MHz": 1.78}, "O23": {"Vzz_1e21_V_per_m2": 9.74, "asymmetry": 0.07, "isotope": "17O", "quadrupole_coupling_size_MHz": 6.03, "highest_NQR_line_MHz": 1.81}, "O24": {"Vzz_1e21_V_per_m2": 9.72, "asymmetry": 0.08, "isotope": "17O", "quadrupole_coupling_size_MHz": 6.02, "highest_NQR_line_MHz": 1.8}}}, "structure": {"cell": {"a": 8.404, "b": 8.523, "c": 8.526, "alpha": 60.26, "beta": 60.72, "gamma": 60.75}, "sites": [["Cu", "1a", 0, 0, 0], ["Cu", "1a", 0.4989, 0.4973, 0.506], ["Cr", "1a", 0.4187, 0.8614, 0.8622], ["Ti", "1a", 0.0682, 0.6466, 0.6454], ["Ti", "1a", 0.5702, 0.1471, 0.1442], ["Ti", "1a", 0.9252, 0.3605, 0.3587], ["P", "1a", 0.2402, 0.2488, 0.9643], ["P", "1a", 0.247, 0.9612, 0.5452], ["P", "1a", 0.2554, 0.5415, 0.2535], ["P", "1a", 0.7363, 0.4691, 0.7506], ["P", "1a", 0.7423, 0.0439, 0.4642], ["P", "1a", 0.752, 0.757, 0.0383], ["O", "1a", 0.0633, 0.3134, 0.1241], ["O", "1a", 0.067, 0.1211, 0.4983], ["O", "1a", 0.0757, 0.4904, 0.3216], ["O", "1a", 0.2212, 0.0837, 0.9547], ["O", "1a", 0.2295, 0.9491, 0.7375], ["O", "1a", 0.2364, 0.7314, 0.09], ["O", "1a", 0.2525, 0.4134, 0.7728], ["O", "1a", 0.2604, 0.7677, 0.5604], ["O", "1a", 0.2699, 0.5565, 0.4189], ["O", "1a", 0.4231, 0.1886, 0.0073], ["O", "1a", 0.4268, 0.0056, 0.3808], ["O", "1a", 0.435, 0.3796, 0.1941], ["O", "1a", 0.5575, 0.6283, 0.8029], ["O", "1a", 0.5613, 0.0114, 0.6233], ["O", "1a", 0.5687, 0.8118, 0.0058], ["O", "1a", 0.7304, 0.4419, 0.5869], ["O", "1a", 0.7386, 0.2393, 0.4354], ["O", "1a", 0.7502, 0.594, 0.231], ["O", "1a", 0.7522, 0.2768, 0.9168], ["O", "1a", 0.7592, 0.0563, 0.2695], ["O", "1a", 0.7712, 0.9244, 0.0481], ["O", "1a", 0.9214, 0.5108, 0.6876], ["O", "1a", 0.9252, 0.882, 0.5057], ["O", "1a", 0.9325, 0.6957, 0.8769]], "relaxed_in": "r²SCAN+U (U = 3 eV on Cu, 1 eV on Cr and 1.4 eV on Ti)", "starting_structure": "a calculated one from the Alexandria database"}, "ground_state": {"method": "r²SCAN+U", "program": "dft", "energy_above_hull_meV_per_atom": 14, "magnetic_order": "ferrimagnetic", "kind_of_order_is_decided_in_this_method": false}, "notes_on_the_results": {"notes": ["By Löwdin's projections, Cu1's d orbitals hold 9.49 electrons, and dxy + dx²−y² − (dxz + dyz)/2 − dz² is +0.45, with z along the axis of Vzz; Cu2's d orbitals hold 9.62 electrons, and dxy + dx²−y² − (dxz + dyz)/2 − dz² is +0.31, with z along the axis of Vzz. These counts move charge from anions to cations, so they compare only between sites with like neighbours, and to about 0.03 electron. A positive imbalance makes Vzz more positive, but uneven p orbitals, which aren't counted, often outweigh it.", "At Cr, Ti1, Ti2, Ti3, P1, P2, P3, P4, P5, P6, O1, O2, O3, O4, O5, O6, O7, O8, O9, O10, O11, O12, O13, O14, O15, O16, O17, O18, O19, O20, O21, O22, O23 and O24, a coarser mesh of k-points may change the gradient by up to a quarter, or by 0.04 × 10²¹ V/m² where it is small.", "Where the asymmetry is near 1, Vzz's sign and axis say little.", "The remaining notes are on the crystal's structure and ground state.", "The crystal's relaxation began in space group R3 with 36 atoms in the primitive cell, and didn't keep that symmetry.", "The magnetic order is undecided, since the lowest states are too close to rank with confidence.", "The electrons with a U may settle in several states, and this is the lowest that a search found in this cell.", "The ground state's Fermi level lies less than 0.1 eV above a gap of about 1.0 eV, with 1 electron between them for every 36 atoms, and less than 0.1 eV below a gap of about 1.4 eV, with 1 hole between them for every 36 atoms.", "The crystal comes out as a metal with its U, which suits insulators: a U favours moments, and an order of charges or orbitals that would open a gap can be missed."]}, "run_times": {"this_property": ["r²SCAN+U single point with electric field gradients, 2 runs (36 atoms, spin-polarised): 7.0 min (5×5×5 k-mesh) and 8.9 min (6×6×6 k-mesh) on 16 vCPUs (AMD EPYC).", "r²SCAN+U single point (36 atoms, 6×6×6 k-mesh, spin-polarised): 12 min on 16 vCPUs (AMD EPYC).", "Together these used 7.3 vCPU-hours."]}}